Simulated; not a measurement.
{"formula": "Ac2NiNpO8", "space_group": "P-1", "property": "refractive index and optical absorption", "method": {"name": "r²SCAN+U by independent particles, moved to HSE06's gap, without excitons, local fields, phonons or spin–orbit coupling", "program": "dft", "known_error": "We have no test on magnets, and in our tests on 54 other crystals with direct gaps over 1.2 eV, it missed the refractive index measured below the gap by 3% on average."}, "notes": ["Spin–orbit coupling, which is left out, narrows the band gap by an estimated 0.10 eV, and may move the onsets by as much.", "The onsets share the error of HSE06's gap. In our tests on 44 magnetic insulators of 3d metals, HSE06 missed the measured gap, mostly an edge of absorption, by 0.7 eV on average, and was usually too wide.", "Coordinates of k are in the reciprocal axes of the conventional cell.", "The remaining notes are on the crystal's structure and ground state.", "In our tests on oxides, the gap in r²SCAN with a U missed measured ones by 0.5 eV on average, and was about as often too wide as too narrow.", "With spin–orbit coupling a gap in r²SCAN+U is usually too narrow, so it needn't be nearer the real one than the gap without.", "r²SCAN+U can choose the wrong magnetic order, or give one to a crystal that really has none."], "caution": "Some of these results are doubtful; see the notes after them.", "values": {"refractive_index_at_long_wavelengths": 2.22, "electronic_permittivity": 4.92, "refractive_index_at_589_nm": 2.34, "refractive_index_at_589_nm_by_polarisation": {"at 36° from a": 2.13, "at 30° from c": 2.42, "at 50° from b": 2.47}, "birefringence_at_long_wavelengths": 0.296, "birefringence_at_589_nm": 0.339, "abbe_number": null, "onset_of_direct_absorption_at_1_per_μm_eV": 2.61, "onset_above_band_gap_eV": 0.15, "onset_of_direct_absorption_at_10_per_μm_eV": 3.43, "direct_absorption_at_589_nm_per_μm": 0, "efficiency_of_an_ideal_solar_cell_0.5_μm_thick_by_direct_absorption_percent": 8.5}, "structure": {"cell": {"a": 4.483, "b": 5.403, "c": 7.739, "alpha": 77.89, "beta": 83.07, "gamma": 80.27}, "sites": [["Ni", "1a", 0, 0, 0], ["Ac", "2i", 0.4395, 0.4232, 0.7714], ["Np", "1b", 0, 0, 0.5], ["O", "2i", 0.0106, 0.1538, 0.7547], ["O", "2i", 0.1055, 0.2875, 0.3338], ["O", "2i", 0.2967, 0.7516, 0.9575], ["O", "2i", 0.3981, 0.7839, 0.4936]], "relaxed_in": "r²SCAN+U (U = 2.4 eV on Ni)", "starting_structure": "a calculated one from the Alexandria database"}, "ground_state": {"method": "r²SCAN+U", "program": "dft", "energy_above_hull_meV_per_atom": 98, "magnetic_order": "ferromagnetic", "kind_of_order_is_decided_in_this_method": false}, "notes_on_the_results": {"notes": ["Every transition is moved up by 1.54 eV, which makes the least direct gap 2.55 eV, as in HSE06. The band gap in HSE06 is 2.46 eV, and without a phonon or the flip of a spin nothing is absorbed between the two.", "The transition across r²SCAN+U's least direct gap, at a point near k = (0.05, 0.44, 0.33), is forbidden or nearly so: its Kane energy 2|p|²/m is under 0.01 eV. No transition at that point up to 3.0 eV higher has a mean Kane energy of 1 eV.", "Some polarisation reaches 1 per μm at 2.57 eV, and at 3.07 eV all of them do, a spread of 0.50 eV. The first polarisation lies at 19° from c and the last at 29° from b, 88° apart. In between, the strongest absorption falls back to 1.5 per μm, at 2.83 eV.", "Up to 10 eV, the mean ε₂, smoothed by 0.1 eV, has peaks of 4.7 at 4.3 eV, 3.3 at 6.0 eV, 3.2 at 7.7 eV and 4.1 at 9.5 eV.", "The mean index rises by 0.1501 from 656 to 486 nm, for an Abbe number of 9.0, which doesn't count, since the crystal absorbs at or near those wavelengths.", "Sunlight (AM1.5G) offers 6.7 mA/cm² above the band gap of 2.46 eV, of which a film 500 nm thick on a mirror, with no reflection at its front, absorbs 4.3 by direct transitions. With only the radiative loss of a perfect absorber with that gap, a film's efficiency would be 8.5%. That is as uncertain as the absorption near the edge.", "The shift exceeds the gap that it corrects, so the strength of the absorption near the edge is uncertain. Where that absorption is strong, the index is uncertain too, even at long wavelengths. In a magnet one shift for all transitions is crude, and those within an ion's own shell, which colour many such crystals, are missing. If p, d or f levels of Np form a band edge, spin–orbit coupling mixes them, which can brighten a weak or forbidden transition, though not one that parity forbids, and can shrink the spread between polarisations. r²SCAN+U misplaces the f levels of Np, so the transitions from or to them are unreliable.", "The remaining notes are on the crystal's structure and ground state.", "The magnetic order is undecided, since the lowest states are too close to rank with confidence."]}, "run_times": {"this_property": ["HSE06 single point with band energies (12 atoms, 60 k-points, bands at 9 k-points, spin-polarised): 8.9 min on 32 vCPUs (AMD EPYC).", "r²SCAN+U single point with independent-particle optics, 2 runs (12 atoms, 240 k-points, spin-polarised): 1.8 min (1 k-point for the optics, 58 empty bands) and 20 min (80 empty bands, k·p interpolation between the k-points) on 16 vCPUs (Intel Xeon).", "Together these used 11 vCPU-hours."]}}